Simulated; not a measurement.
{"formula": "Au5Sn", "space_group": "R32", "property": "plasma frequency and Fermi velocity", "method": {"name": "r²SCAN", "program": "The DFT code and BoltzTraP2 26.3.1", "known_error": "In our tests on 28 metals, its plasma frequencies missed the measured ones by 13% in the median and were mostly too high, most of all in the magnets Fe and FeSn, at 1.7 and 2.6 times the measured."}, "notes": ["BoltzTraP2 interpolated the bands from 1469 irreducible k-points. The sums over the Fermi surface are at 300 K, without spin–orbit coupling. The plasma frequency is Drude's, unscreened. All electrons are taken to have one mean free path λ, which isn't calculated. Correlations that make electrons heavier are left out."], "structure": {"cell": {"a": 5.133, "c": 14.513}, "sites": [["Au", "6c", 0, 0, 0.1698], ["Au", "9d", 0.6715, 0, 0], ["Sn", "3b", 0, 0, 0.5]], "relaxed_in": "r²SCAN", "starting_structure": "a measured one from the Crystallography Open Database"}, "values": {"plasma_frequency_eV": 6.62, "rms_fermi_velocity_1e5_m_per_s": 10.6, "resistivity_times_mean_free_path_1e-16_ohm_m2": 12.3, "lowest_plasma_frequency_eV": 6.01, "highest_plasma_frequency_eV": 6.9, "resistivity_times_mean_free_path_along_best_axis_1e-16_ohm_m2": 11.2, "resistivity_times_mean_free_path_along_worst_axis_1e-16_ohm_m2": 15.5}, "ground_state": {"method": "r²SCAN", "program": "dft", "energy_above_hull_meV_per_atom": 35, "magnetic_order": "none"}, "notes_on_the_results": {"notes": ["The plasma frequency is 6.90 eV in the ab plane and 6.01 along c, with a root mean square of 6.62.", "The resistivity times λ is 11.2 × 10⁻¹⁶ Ω m² in the ab plane and 15.5 along c, with a harmonic mean of 12.3."]}, "run_times": {"this_property": ["r²SCAN single point with band energies, 2 runs (6 atoms, 432 k-points): 17 s (bands at 85 k-points) and 35 s (bands at 198 k-points) on 4 vCPUs (AMD EPYC).", "r²SCAN single point with band energies, 6 runs (6 atoms, 432 k-points): from 9 s (bands at 320 k-points) to 34 s (bands at 735 k-points) on 16 vCPUs, summing to 2.1 min.", "BoltzTraP2, band interpolation and Boltzmann transport, 4 runs (6 atoms, 4 bands): from 10 s (198 irreducible k-points) to 21 s (1,469 irreducible k-points) on 4 vCPUs (AMD EPYC), summing to 57 s.", "Together these used 41 vCPU-minutes."]}}